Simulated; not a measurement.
{"material": "Zr5Te4", "space_group": "I4/m (87)", "method": "Plane-wave PAW DFT in our DFT code, on a perfect, fully ordered crystal, which may really be disordered, or stable only at another pressure or temperature. The main method, r²SCAN, relaxed it at 0 K within its space group, and searched its primitive cell for a lower electronic or magnetic state. Its Fermi surface is in r²SCAN, PBEsol, LAK (the meta-GGA of Lebeda, Aschebrock and Kümmel), HSE06 and r²SCAN with spin–orbit coupling, all from that structure and any moments, with no further search. Spin–orbit coupling is left out unless it's named. The interpolated bands were cut into sheets at a row of energies, for a thermal mean at 295 K, and Chambers's formula was summed over the electrons' semiclassical orbits on them, without magnetic breakdown. Except in any section on phonons, the scattering isn't calculated. Every state is assumed to have either the same mean free path λ or the same relaxation time, whose size then cancels from the weak-field Hall coefficient. In r²SCAN with spin–orbit coupling the sheets are the program's coarser ones, since the run with the usual ones failed. The Hall tensors for assumed scattering in r²SCAN with spin–orbit coupling, at 295 K, and any bands' parts of them, come instead from further runs, in which our own code summed the weak-field limit of Chambers's formula over the sheets' triangles, with no orbits. Those sheets were cut at the usual accuracy, though in r²SCAN with spin–orbit coupling without the program's optional refinement.", "definitions": "The Hall tensor R is that of E = (R B) × J, and is negative for electrons. Its mean is a third of its trace. The Hall density is 1/|eR|, from that mean, and counts the carriers only for a single round pocket. ρλ is the resistivity times an equal path, and its mean is that of the mean conductivity. The Hall mobility is the size of the mean R over the mean resistivity, so in an anisotropic metal it mixes directions. It's left out where the anisotropy is extreme, or puts it above the mobility for every choice of axes. The ballistic conductance is per area of the named plane. x lies along a, y in the plane of a and b, and z at right angles to both.", "tests": "Our tests, as shares of a Hall tensor's largest component (or of 0.5e-10 m³/C, if that is more), for assumed scattering: in the main method, finer meshes and sheets moved about 4,000 metals' tensors at 0 K by a median 0.3%, about one in 100 by over 10%, and the worst by 56%. Our own sum over the triangles stands in for the orbits where the usual sheets failed, where ρλ differs over tenfold between directions, or where the tensors at 0 and 295 K lie very far apart. In PBEsol, VASP with BoltzTraP2 repeated 131 cells of up to 8 atoms within a median 2.5% for equal paths and 5% for equal times, though a tenth were over about 20% off, and the worst 73%. The finer settings moved the mean transverse magnetoresistance at 100 T nm by a median 0.3% of itself and up to 20%, where it's over 0.001%. HSE06's k-mesh is twice as coarse as the others', and neither it nor the phonons' meshes were tested.", "lab_check": "Our Hall coefficients missed their lab check, which was fixed beforehand for equal paths. In 15 nonmagnetic compounds at room temperature, two of them silicides and none an aluminide, the main method's differed from the measured ones by a median 59%, with one sign wrong, and 5 of 14 elements' signs were wrong too. For equal times the compounds' differed by 57%, with no sign wrong. With the phonons' own scattering they differed by 39%, with no sign wrong, in the 14 that gave a value. Most of the measurements are of films or were read off figures, and three doubtful ones were left out. Other studies of three of our worst misses, which we looked for only afterwards, differ from those used by up to tenfold and lie nearer to ours, so these figures may overstate our errors up to twofold.", "series": ["The Te–Zr system: Hall coefficients"], "doubts": ["Some of these results are doubtful; see the notes after them."], "with_the_phonons'_scattering": "Its phonons weren't calculated, so its stability is unchecked too.", "Hall_coefficient_at_295_K_for_assumed_scattering_1e-10_m3_C": {"r²SCAN": {"equal_mean_free_paths": {"field along a": -0.287, "field along c": 4.71, "mean": 1.38}, "equal_relaxation_times": {"field along a": 2.13, "field along c": 8.83, "mean": 4.37}}, "PBEsol": {"equal_mean_free_paths": {"field along a": 0.528, "field along c": 5.45, "mean": 2.17}, "equal_relaxation_times": {"field along a": 2.63, "field along c": 8.93, "mean": 4.73}}, "LAK": {"equal_mean_free_paths": {"field along a": -0.675, "field along c": 5.33, "mean": 1.33}, "equal_relaxation_times": {"field along a": 1.54, "field along c": 9.28, "mean": 4.12}}, "HSE06": {"equal_mean_free_paths": {"field along a": -0.659, "field along c": 5.26, "mean": 1.31}, "equal_relaxation_times": {"field along a": 1.58, "field along c": 9.67, "mean": 4.28}}, "r²SCAN with spin–orbit coupling": {"equal_mean_free_paths": {"field along a": -0.276, "field along c": 5.07, "mean": 1.5}, "equal_relaxation_times": {"field along a": 2.31, "field along c": 8.95, "mean": 4.52}}}, "its_mean_for_equal_paths": {"sign": "All 5 methods with a value have it positive, though they share that assumption.", "range_across_methods_1e-10_m3_C": 0.86, "as_percent_of_their_mean_size": 56.0}, "from_that_mean": {"r²SCAN": {"sign": "as of holes", "Hall_density_1e22_per_cm3": 4.53, "Hall_density_per_atom": 1.15, "Hall_mobility_for_each_nm_of_path_cm2_V_s": 0.542}, "PBEsol": {"sign": "as of holes", "Hall_density_1e22_per_cm3": 2.88, "Hall_density_per_atom": 0.733, "Hall_mobility_for_each_nm_of_path_cm2_V_s": 0.849}, "LAK": {"sign": "as of holes", "Hall_density_1e22_per_cm3": 4.71, "Hall_density_per_atom": 1.2, "Hall_mobility_for_each_nm_of_path_cm2_V_s": 0.526}, "HSE06": {"sign": "as of holes", "Hall_density_1e22_per_cm3": 4.75, "Hall_density_per_atom": 1.21, "Hall_mobility_for_each_nm_of_path_cm2_V_s": 0.525}, "r²SCAN with spin–orbit coupling": {"sign": "as of holes", "Hall_density_1e22_per_cm3": 4.15, "Hall_density_per_atom": 1.06, "Hall_mobility_for_each_nm_of_path_cm2_V_s": 0.579}}, "by_band_in_r²SCAN_for_equal_paths": {"about": "The bands near the Fermi level, upwards in energy, but for those with next to no part. Two that a screw axis sticks together on a face of the zone count as one.", "bands": [{"percent_of_the_conductivity": 0.2, "part_of_the_mean_Hall_coefficient_1e-10_m3_C": 0.285}, {"percent_of_the_conductivity": 57.5, "part_of_the_mean_Hall_coefficient_1e-10_m3_C": 6.34}, {"percent_of_the_conductivity": 42.2, "part_of_the_mean_Hall_coefficient_1e-10_m3_C": -5.15}, {"percent_of_the_conductivity": 0.1, "part_of_the_mean_Hall_coefficient_1e-10_m3_C": -0.101}]}, "magnetoresistance": {"about": "The rise of the resistivity in a field, in % and to no finer than 0.001, for equal paths. It depends only on the field times the path. A mean is over fields and currents along x, y and z. These values have no lab check.", "transverse_mean": {"r²SCAN": {"100 T nm": 2.3, "1000 T nm": 64.0}, "PBEsol": {"100 T nm": 2.6, "1000 T nm": 70.0}, "LAK": {"100 T nm": 2.3, "1000 T nm": 65.0}, "HSE06": {"100 T nm": 2.3, "1000 T nm": 64.0}, "r²SCAN with spin–orbit coupling": {"100 T nm": 2.2, "1000 T nm": 64.0}}, "longitudinal_mean": {"r²SCAN": {"100 T nm": 1.2, "1000 T nm": 32.0}, "PBEsol": {"100 T nm": 1.4, "1000 T nm": 34.0}, "LAK": {"100 T nm": 1.2, "1000 T nm": 32.0}, "HSE06": {"100 T nm": 1.2, "1000 T nm": 33.0}, "r²SCAN with spin–orbit coupling": {"100 T nm": 1.1, "1000 T nm": 32.0}}, "in_r²SCAN_at_100_T_nm": {"field along x": {"current along x": 1.3, "current along y": 2.0, "current along z": 2.3}, "field along y": {"current along x": 2.0, "current along y": 1.3, "current along z": 2.3}, "field along z": {"current along x": 2.8, "current along y": 2.8, "current along z": 1.2}}}, "Fermi_surface": {"r²SCAN": {"rho_lambda_1e-16_ohm_m2": {"along a": 24.8, "along c": 26.9, "mean": 25.4}, "mean_speed_1e5_m_s": 3.18, "ballistic_conductance_1e15_S_m2": {"(001)": 0.289, "(100)": 0.302, "(110)": 0.297, "(101)": 0.288, "(111)": 0.287}}, "PBEsol": {"rho_lambda_1e-16_ohm_m2": {"along a": 24.8, "along c": 27.1, "mean": 25.5}, "mean_speed_1e5_m_s": 2.94, "ballistic_conductance_1e15_S_m2": {"(001)": 0.288, "(100)": 0.301, "(110)": 0.295, "(101)": 0.286, "(111)": 0.285}}, "LAK": {"rho_lambda_1e-16_ohm_m2": {"along a": 24.6, "along c": 26.6, "mean": 25.2}, "mean_speed_1e5_m_s": 3.21, "ballistic_conductance_1e15_S_m2": {"(001)": 0.291, "(100)": 0.303, "(110)": 0.3, "(101)": 0.29, "(111)": 0.29}}, "HSE06": {"rho_lambda_1e-16_ohm_m2": {"along a": 24.5, "along c": 26.1, "mean": 25.0}, "mean_speed_1e5_m_s": 3.62, "ballistic_conductance_1e15_S_m2": {"(001)": 0.295, "(100)": 0.305, "(110)": 0.301, "(101)": 0.294, "(111)": 0.293}}, "r²SCAN with spin–orbit coupling": {"rho_lambda_1e-16_ohm_m2": {"along a": 25.2, "along c": 27.7, "mean": 26.0}, "mean_speed_1e5_m_s": 3.08, "ballistic_conductance_1e15_S_m2": {"(001)": 0.279, "(100)": 0.296, "(110)": 0.29, "(101)": 0.28, "(111)": 0.279}}}, "at_0_K": {"Hall_coefficient_1e-10_m3_C": {"r²SCAN": {"equal_mean_free_paths": {"field along a": -1.54, "field along c": 3.5, "mean": 0.14}, "equal_relaxation_times": {"field along a": 1.33, "field along c": 8.7, "mean": 3.79}}}, "largest_change_of_a_component_with_finer_meshes_and_sheets_in_r²SCAN": {"equal_mean_free_paths": {"1e-10_m3_C": 0.005, "percent_of_the_largest_component": 0.1}, "equal_relaxation_times": {"1e-10_m3_C": 0.016, "percent_of_the_largest_component": 0.2}}}, "copper_calculated_likewise": {"Hall_coefficient_at_295_K_1e-10_m3_C": {"with_the_phonons'_scattering": {"r²SCAN": -0.399, "PBEsol": -0.389, "RPBE": -0.477}, "equal_mean_free_paths": {"r²SCAN": -0.357, "PBEsol": -0.358, "LAK": -0.35, "HSE06": -0.375}, "equal_relaxation_times": {"r²SCAN": -0.452, "PBEsol": -0.453, "LAK": -0.444, "HSE06": -0.472}}, "transverse_magnetoresistance_at_100_T_nm_percent": {"r²SCAN": 0.027, "PBEsol": 0.027, "LAK": 0.027, "HSE06": 0.028}}, "structure_in_r²SCAN": {"conventional_cell": {"lengths_A": [10.8614, 10.8614, 3.8824], "angles_deg": [90.0, 90.0, 90.0]}, "primitive_vectors_A": [[-5.4307, 5.4307, 1.9412], [5.4307, -5.4307, 1.9412], [5.4307, 5.4307, -1.9412]], "fractional_sites": [["Zr", 0.0, 0.0, 0.0], ["Zr", 0.3688, 0.3091, 0.6778], ["Zr", 0.6312, 0.6909, 0.3222], ["Zr", 0.3091, 0.6312, 0.9403], ["Zr", 0.6909, 0.3688, 0.0597], ["Te", 0.2795, 0.0529, 0.3324], ["Te", 0.7205, 0.9471, 0.6676], ["Te", 0.0529, 0.7205, 0.7733], ["Te", 0.9471, 0.2795, 0.2267]]}, "notes_on_the_results": {"doubts": ["In HSE06 the program warned of a possible lower state, with a gap or unpaired spins, though true metals can get that warning too. None was searched for.", "For a field along at least one axis, the Hall coefficient's sign depends on the scattering.", "In r²SCAN its bands' parts of the mean Hall coefficient for equal paths nearly cancel, so unequal scattering could change even its sign."]}, "run_times": ["r²SCAN relaxation of the crystal, with a search for lower electronic states, in our DFT code (9 atoms): 875 s on 32 vCPUs (AMD EPYC).", "r²SCAN Fermi sheets at 295 K, with their orbits in a magnetic field, in our DFT code (9 atoms): 812 s on 16 vCPUs (Intel Xeon).", "r²SCAN Fermi sheets at 0 K, with their orbits in a magnetic field, in our DFT code, 2 runs (9 atoms): 43 to 126 s each on 16 vCPUs (AMD EPYC).", "PBEsol Fermi sheets at 295 K, with their orbits in a magnetic field, in our DFT code (9 atoms): 253 s on 16 vCPUs (Intel Xeon).", "LAK Fermi sheets at 295 K, with their orbits in a magnetic field, in our DFT code (9 atoms): 288 s on 16 vCPUs (Intel Xeon).", "HSE06 Fermi sheets at 295 K, with their orbits in a magnetic field, in our DFT code (9 atoms): 457 s on 16 vCPUs (Intel Xeon).", "r²SCAN with spin–orbit coupling Fermi sheets at 295 K, with their orbits in a magnetic field, in our DFT code, in which at least one calculation stopped for want of memory: 522 s on 16 vCPUs (Intel Xeon).", "r²SCAN with spin–orbit coupling Fermi sheets at 295 K, with their orbits in a magnetic field, in our DFT code (9 atoms): 211 s on 16 vCPUs (Intel Xeon).", "r²SCAN with spin–orbit coupling Fermi sheets at 295 K, for the sum over their triangles, in our DFT code (9 atoms): 326 s on 16 vCPUs (Intel Xeon)."]}